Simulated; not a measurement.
{"formula": "YbFeB4", "space_group": "Pbam", "property": "altermagnetism and spin splitting", "method": {"name": "r²SCAN", "program": "dft", "known_error": "Its classing of a given order agreed with a second analysis for all 137 antiferromagnets in our tests, so it is as sure as the calculated order and structure."}, "notes": ["The values leave out spin–orbit coupling.", "The remaining notes are on the crystal's structure and ground state.", "r²SCAN binds trivalent Yb too weakly, by about 0.6 eV for each Yb atom beyond its usual error, and divalent YbCl₂ by 0.4, in our tests against measurement. It also puts Yb's filled 4f levels too high, which narrows the gap of a compound of divalent Yb or closes it.", "r²SCAN can give a metal moments that are too large, or that the real one lacks, and can choose the wrong order."], "caution": "The crystal's structure or ground state is in some doubt; see the notes after the results.", "structure": {"cell": {"a": 5.864, "b": 11.35, "c": 3.307}, "sites": [["Yb", "4g", 0.1273, 0.1503, 0], ["Fe", "4g", 0.1291, 0.4155, 0], ["B", "4h", 0.0251, 0.6913, 0.5], ["B", "4h", 0.1133, 0.5471, 0.5], ["B", "4h", 0.1376, 0.9679, 0.5], ["B", "4h", 0.2185, 0.816, 0.5]], "relaxed_in": "r²SCAN", "starting_structure": "a calculated one from the Materials Project"}, "values": {"is_altermagnet": false, "largest_spin_moment_within_a_sphere_μB": 1.35, "best_other_order_less_best_altermagnet_meV_per_magnetic_atom": -13}, "ground_state": {"method": "r²SCAN", "program": "dft", "energy_above_hull_meV_per_atom": 0, "magnetic_order": "antiferromagnetic"}, "notes_on_the_results": {"notes": ["In the calculated order, spins are parallel out to 2.44 Å, and opposed in all of the Fe–Fe pairs at 3.31 Å and in all at 4.11 Å. The real crystal's pattern can be another.", "It isn't an altermagnet, since a translation takes one spin's atoms to the other's, which makes the two spins' bands the same at every k-point. Of the orders that were searched, the best altermagnet lies 13 meV per Fe higher. That compares the best order of each sort on the structure and k-points of the search's rougher runs, and so leaves out what each gains by relaxing.", "The remaining notes are on the crystal's structure and ground state.", "Spin–orbit coupling takes the ground state's density of states at the Fermi level from 0.33 to 0.55 per eV per atom. So large a change may come from a sharp peak, and is then unreliable."]}}